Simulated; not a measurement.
{"formula": "YBi3Te6", "space_group": "P2_1/m", "property": "refractive index and optical absorption", "method": {"name": "r²SCAN with spin–orbit coupling, by independent particles, with the shift that would give HSE06's gap without the coupling, and without excitons, local fields or phonons", "program": "dft", "known_error": "In our tests it missed 15 measured gaps of compounds of Tl, Pb or Bi by 0.4 eV on average, mostly too low, and eight refractive indices were 4% too high."}, "notes": ["Each transition is smeared by 0.1 eV, which limits how well an onset is placed.", "The remaining notes are on the crystal's structure and ground state.", "Without spin–orbit coupling, the gap in r²SCAN+rVV10 of a compound of Pb, Bi or Po can be far wider than the real one, as it is in PbTe and Bi₂Te₃.", "With spin–orbit coupling a gap in r²SCAN+rVV10 is usually too narrow, so it needn't be nearer the real one than the gap without."], "values": {"refractive_index_at_long_wavelengths": 4.8, "electronic_permittivity": 23.0, "refractive_index_at_589_nm": 4.26, "refractive_index_at_589_nm_by_polarisation": {"at 30° from a": 4.27, "along b": 4.22, "at 50° from c": 4.39}, "birefringence_at_long_wavelengths": 0.575, "birefringence_at_589_nm": 0.165, "abbe_number": null, "onset_of_direct_absorption_at_1_per_μm_eV": 0.43, "onset_above_band_gap_eV": 0.19, "onset_of_direct_absorption_at_10_per_μm_eV": 1.07, "direct_absorption_at_589_nm_per_μm": 49, "efficiency_of_an_ideal_solar_cell_0.5_μm_thick_by_direct_absorption_percent": 2.6}, "structure": {"cell": {"a": 13.049, "b": 4.325, "c": 13.009, "beta": 109.9}, "sites": [["Y", "2e", 0.1917, 0.25, 0.042], ["Bi", "2e", 0.3407, 0.25, 0.4443], ["Bi", "2e", 0.599, 0.25, 0.1459], ["Bi", "2e", 0.9645, 0.25, 0.6958], ["Te", "2e", 0.1218, 0.25, 0.4776], ["Te", "2e", 0.2359, 0.25, 0.8075], ["Te", "2e", 0.5668, 0.25, 0.3891], ["Te", "2e", 0.6109, 0.25, 0.9208], ["Te", "2e", 0.7658, 0.25, 0.758], ["Te", "2e", 0.9691, 0.25, 0.1015]], "relaxed_in": "r²SCAN+rVV10", "starting_structure": "a calculated one from the Alexandria database"}, "ground_state": {"method": "r²SCAN+rVV10", "program": "dft", "energy_above_hull_meV_per_atom": 45, "magnetic_order": "none"}, "notes_on_the_results": {"notes": ["Every transition is moved up by 0.19 eV, which without the coupling would make the least direct gap 1.07 eV, as in HSE06. The coupling narrows r²SCAN's least direct gap by 0.64 eV, to 0.24 eV, which the shift makes 0.43 eV. It narrows r²SCAN's band gap by 0.77 eV, and the same change turns the 1.01 eV in HSE06 into 0.24 eV.", "Some polarisation reaches 1 per μm at 0.43 eV, and at 0.59 eV all of them do, a spread of 0.16 eV. The first polarisation lies along b and the last along c, 90° apart.", "Up to 7 eV, the mean ε₂, smoothed by 0.1 eV, has a peak of 20 at 2.4 eV.", "Light of 589 nm lies above the direct gap, so the index there is the real part of a complex one, which we haven't tested and which can change fast with the wavelength. The mean index doesn't rise from 656 nm to 486, where it is 4.59 and 3.82, so it has no Abbe number.", "Sunlight (AM1.5G) offers 69.0 mA/cm² above the band gap of 0.24 eV, of which a film 500 nm thick on a mirror, with no reflection at its front, absorbs 66.5 by direct transitions. With only the radiative loss of a perfect absorber with that gap, a film's efficiency would be 2.6%.", "Without the coupling, by the same functional and shift, absorption would reach 1 per μm at 1.23 eV, which is 0.22 eV above its band gap of 1.01 eV; the spread between polarisations would be 0.18 eV; at 589 nm the absorption would be 43 per μm and the index 5.56; a film's efficiency would be 26.3%.", "HSE06's own gap with the coupling is 0.12 eV, where this spectrum takes 0.24."]}, "run_times": {"this_property": ["r²SCAN single point (20 atoms, 18 k-points): 20 s on 4 vCPUs (AMD EPYC).", "r²SCAN single point (20 atoms, 56 k-points): 17 s on 16 vCPUs (Intel Xeon).", "r²SCAN single point with band energies, 5 runs (20 atoms, 40 k-points): from 12 s (bands at 11 k-points) to 34 s (bands at 87 k-points) on 16 vCPUs (AMD EPYC), summing to 2.0 min.", "HSE06 single point with band energies (20 atoms, 18 k-points, bands at 10 k-points): 47 s on 32 vCPUs (AMD EPYC).", "r²SCAN+SOC single point with band energies (20 atoms, 20 k-points, with a search for the band edges over many further k-points): 58 s on 16 vCPUs (AMD EPYC).", "r²SCAN+SOC ground state and band symmetries (20 atoms, 24 k-points): 7.5 min on 16 vCPUs (AMD EPYC).", "r²SCAN+SOC single point with independent-particle optics (20 atoms, 36 k-points, 288-point k-mesh for the optics, 560 bands): 13 min on 16 vCPUs (AMD EPYC).", "r²SCAN single point with independent-particle optics, 2 runs (20 atoms, 280 bands): 75 s (48 k-points, k·p interpolation between the k-points) and 1.8 min (36 k-points, 288-point k-mesh for the optics) on 16 vCPUs (AMD EPYC).", "Together these used 7.7 vCPU-hours."]}}